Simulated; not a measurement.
{"formula": "Ni2PdCu3", "space_group": "R-3m", "property": "plasma frequency and Fermi velocity", "method": {"name": "r²SCAN", "program": "The DFT code and BoltzTraP2 26.3.1", "known_error": "In our tests on 28 metals, its plasma frequencies missed the measured ones by 13% in the median and were mostly too high, most of all in the magnets Fe and FeSn, at 1.7 and 2.6 times the measured."}, "notes": ["BoltzTraP2 interpolated the bands from 3598 irreducible k-points. The sums over the Fermi surface are at 300 K, without spin–orbit coupling. The plasma frequency is Drude's, unscreened. All electrons are taken to have one mean free path λ, which isn't calculated. Correlations that make electrons heavier are left out.", "These are the figures of the magnetic order that is given, and can change much with that order.", "The remaining notes are on the crystal's structure and ground state.", "r²SCAN can give a metal moments that are too large, or that the real one lacks, and can choose the wrong order."], "caution": "The crystal's structure or ground state is in some doubt; see the notes after the results.", "structure": {"cell": {"a": 5.091, "c": 18.892}, "sites": [["Ni", "3a", 0, 0, 0], ["Ni", "9e", 0.5, 0, 0], ["Pd", "6c", 0, 0, 0.2219], ["Cu", "18h", 0.1651, 0.8349, 0.5583]], "relaxed_in": "r²SCAN", "starting_structure": "a calculated one from the Alexandria database"}, "values": {"plasma_frequency_eV": 5.22, "rms_fermi_velocity_1e5_m_per_s": 4.3, "resistivity_times_mean_free_path_1e-16_ohm_m2": 9.5, "lowest_plasma_frequency_eV": 4.78, "highest_plasma_frequency_eV": 5.43, "resistivity_times_mean_free_path_along_best_axis_1e-16_ohm_m2": 9.05, "resistivity_times_mean_free_path_along_worst_axis_1e-16_ohm_m2": 10.5, "spin_polarisation_of_current_percent": 42}, "ground_state": {"method": "r²SCAN", "program": "dft", "energy_above_hull_meV_per_atom": 79, "magnetic_order": "ferromagnetic", "kind_of_order_is_decided_in_this_method": false}, "notes_on_the_results": {"notes": ["The plasma frequency is 5.43 eV in the ab plane and 4.78 along c, with a root mean square of 5.22.", "The resistivity times λ is 9.05 × 10⁻¹⁶ Ω m² in the ab plane and 10.5 along c, with a harmonic mean of 9.50.", "The mean plasma frequency is 4.40 eV for the majority spin and 2.82 eV for the minority spin, which add in squares. In these sums the two spins have 0.15 and 0.51 states per eV and atom, with root-mean-square velocities of 7.50 and 2.65 × 10⁵ m/s. With one relaxation time, the current's spin polarisation is 42%, in favour of the majority spin.", "The remaining notes are on the crystal's structure and ground state.", "The magnetic order is undecided, since the lowest states are too close to rank with confidence."]}, "run_times": {"this_property": ["r²SCAN single point with band energies, 23 runs (12 atoms, 784 k-points, spin-polarised): from 39 s (bands at 256 k-points) to 2.8 min (bands at 327 k-points) on 16 vCPUs (Intel Xeon), summing to 26 min.", "BoltzTraP2, band interpolation and Boltzmann transport, 4 runs (12 atoms, 15 bands): from 14 s (72 irreducible k-points) to 26 s (1,175 irreducible k-points) on 4 vCPUs (AMD EPYC), summing to 79 s.", "BoltzTraP2, band interpolation and Boltzmann transport (12 atoms, 15 bands, 3,598 irreducible k-points): 57 s on 32 vCPUs (AMD EPYC).", "Together these used 7.6 vCPU-hours."]}}